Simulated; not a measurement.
{"formula": "Ca2Ir2Ga3Al", "space_group": "Cm", "property": "orbital make-up of the electronic states", "method": {"name": "r²SCAN, with Löwdin's projections of the states", "program": "our DFT code", "known_error": "In our tests on 61 crystals, our DFT code and VASP agreed within 0.05 eV on a centre and 1 point on a share nine times in ten, but another choice of orbitals often changes a share by 10 to 60% of itself, and typically moves a centre by 0.1 eV, or by 0.3 for an early metal's d and 0.7 for a metal's p."}, "notes": ["Our DFT code projects the states on free atoms' orbitals, made orthogonal by Löwdin's method, and our own script averages over energy, so counts and shares are approximate.", "A shell's centre is the mean energy of the middle 80% of its filled states, over all its element's atoms, and its marks are the means around their 10% and 90% points. Its count includes its share of the bonds, so a formally empty shell has one too.", "Energies are from the Fermi level, and states are counted down to −12 eV, or −17 for Ga 4s, Ga 4p and Al 3p. A shell may have gaps between its marks, so its centre is a mean and needn't be a level. Weight in a distant band can pull a mark far out, and the centre too.", "Densities of states are of both spins, and are converged to about 5%, except beside narrow peaks and in dips. Those at the Fermi level are averaged over about 0.1 eV, so beside a steep edge they take in its tail.", "The rest of the states lies in shells that aren't named, such as most elements' outer s, or in no orbital, as between the atoms. Most metals' empty p shells aren't projected on, so their neighbours' counts and shares take in part of that weight.", "The empty d shell of Ca is projected on for the shares, and not for the counts.", "The d shell of Ca is wide enough to take in part of the neighbours' states, so its weight at the Fermi level can be too high.", "These states are calculated without spin–orbit coupling, which would split Ir 5d."], "values": {"filled_shells": {"Ir 5d": {"electrons_per_atom": 8.3, "centre_eV": -2.73, "lower_mark_eV": -4.6, "upper_mark_eV": -1.2}, "Ga 4s": {"electrons_per_atom": 1.2, "centre_eV": -6.55, "lower_mark_eV": -9.1, "upper_mark_eV": -2.0}, "Ga 4p": {"electrons_per_atom": 2.3, "centre_eV": -3.05, "lower_mark_eV": -6.9, "upper_mark_eV": -0.4}, "Al 3p": {"electrons_per_atom": 2.2, "centre_eV": -3.19, "lower_mark_eV": -7.4, "upper_mark_eV": -0.4}}, "states_at_the_fermi_level_per_eV_per_atom": 0.47, "mean_states_per_eV_per_atom_in_ranges_from_the_fermi_level": {"−1.5 to 0 eV": 0.51, "−0.3 to 0 eV": 0.44, "0 to 0.3 eV": 0.47, "0 to 1.5 eV": 0.37}, "shares_at_the_fermi_level_percent": {"Ga 4p": 35, "Ir 5d": 24, "Ca 3d": 17, "Al 3p": 11, "Ga 4s": 4, "the rest": 9}, "states_at_the_fermi_level_per_eV_per_atom_of_its_element": {"Ca 3d": 0.32, "Ir 5d": 0.45, "Ga 4s": 0.053, "Ga 4p": 0.44, "Al 3p": 0.42}}, "structure": {"cell": {"a": 10.533, "b": 4.145, "c": 7.15, "beta": 90.45}, "sites": [["Ca", "2a", 0, 0, 0], ["Ca", "2a", 0.1218, 0, 0.5061], ["Ir", "2a", 0.2739, 0, 0.0044], ["Ir", "2a", 0.8448, 0, 0.5064], ["Ga", "2a", 0.3981, 0, 0.3098], ["Ga", "2a", 0.3988, 0, 0.6984], ["Ga", "2a", 0.7186, 0, 0.8093], ["Al", "2a", 0.7325, 0, 0.1953]], "relaxed_in": "r²SCAN", "starting_structure": "a calculated one from the Open Quantum Materials Database"}, "ground_state": {"method": "r²SCAN", "program": "our DFT code", "energy_above_hull_meV_per_atom": 84, "magnetic_order": "none"}, "notes_on_the_results": {"notes": ["Within 1.5 eV of the Fermi level the density of states, per eV and atom and averaged over about 0.1 eV, is highest (0.59) at −0.55 eV. Within 1.5 eV of the Fermi level it is lowest (0.25) at the upper end of that range."]}, "run_times": {"this_property": ["Our DFT code, r²SCAN single point with density of states, 2 runs (8 atoms, 405 k-points, 2,601-point k-mesh for the density of states): 63 s each on 16 vCPUs (AMD EPYC).", "Of these, the runs added for the analysis of the shells (methods run: r²SCAN) used 17 vCPU-minutes.", "Of these, the runs added for the analysis of the Fermi level (methods run: r²SCAN) used 17 vCPU-minutes.", "A calculation may also rest on runs that weren't added for it."]}}